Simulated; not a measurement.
{"formula": "ZnS", "space_group": "P6_3mc", "property": "point defect", "of": {"defect": "interstitial S"}, "method": {"name": "r²SCAN supercell at one k-point, searched from several starting structures in PBEsol, corrected for its size, and set against HSE06's band edges", "program": "VASP 6.6.1, with our DFT code for the band edges and the permittivity, and pydefect 0.10.1 for the correction", "known_error": "This sort of defect wasn't checked systematically, but donors' levels deeper than 0.1 eV were 0.4 eV from measured ones on average, and anion vacancies' 0.6 eV; formation energies were 0.5 eV off for Schottky and Frenkel pairs, nearly all in halides, and a like calculation of neutral oxygen vacancies was 0.8 eV off."}, "notes": ["Charges from +2 to −2 were calculated, in a supercell of 112 atoms whose images lie 10.1 Å apart. There, at one mean-value k-point, away from Γ, VASP relaxed 20 defect structures with PBEsol, and then, with r²SCAN, the best at each charge that the defect held. A relaxation stops, often at its first step in the second functional, once it is predicted to gain under 4 meV more in the first or 8 meV in the second, and that gain is counted. One that runs out of steps may have up to 50 meV left. The size correction (after Kumagai and Oba) uses a static permittivity of 8.5 to 8.6 by axis.", "Each charge's spin was chosen in PBEsol, at a k-point that splits degenerate levels, so a higher one may be the true one. Only its likeliest places were calculated, so a lower one may have been missed. Only the nearest neighbours are listed, so longer bonds may be left out. HSE06 often makes so wide a gap too narrow, by a few tenths of an eV or, in the widest, by over 2 eV, so levels may lie further from one edge or both than is given, and one just inside the true gap may be missed. The edges' error also passes into the formation energies of charged states, and of those with a shallow or localised carrier.", "The remaining notes are on the crystal's structure and ground state.", "The gap in r²SCAN is typically 20 to 30% too narrow, by our tests."], "caution": "Some of these results are doubtful; see the notes after them.", "structure": {"cell": {"a": 3.81, "c": 24.913}, "sites": [["Zn", "2a", 0, 0, 0], ["Zn", "2b", "1/3", "2/3", 0.1249], ["Zn", "2b", "1/3", "2/3", 0.3751], ["Zn", "2b", "1/3", "2/3", 0.75], ["S", "2a", 0, 0, 0.0937], ["S", "2b", "1/3", "2/3", 0.2186], ["S", "2b", "1/3", "2/3", 0.4688], ["S", "2b", "1/3", "2/3", 0.8438]], "relaxed_in": "r²SCAN", "starting_structure": "a measured one from the Crystallography Open Database"}, "values": {"host_band_gap_eV": 3.39, "stable_charges": [1, 0, -2], "further_charges_may_be_stable": true, "transition_levels": [{"charges": "+1/0", "above_valence_band_eV": 0.68, "below_conduction_band_eV": 2.71}, {"charges": "0/-2", "above_valence_band_eV": 3.08, "below_conduction_band_eV": 0.3}], "formation_energy_with_fermi_level_at_valence_band_top_eV": {"+1": 1.57, "0": 2.25, "-1": 5.81, "-2": 8.41}, "formation_energy_with_fermi_level_in_mid_gap_eV": 2.25, "growth_for_these_energies": {"favours_the_defect": "most", "chemical_potentials_from_elements_at_0_K_eV": {"S": 0.0}, "in_equilibrium_with": ["elemental S"]}, "opposite_growth": {"chemical_potentials_from_elements_at_0_K_eV": {"S": -1.96}, "in_equilibrium_with": ["elemental Zn"], "adds_to_formation_energy_eV": 1.96}, "unpaired_electrons": {"+1": 1, "0": 0, "-2": 0}, "capture_of_a_carrier": {"charge_before": -2, "captures": "hole", "zero_phonon_line_eV": 2.6, "relaxation_energy_eV": 0.94, "mean_phonon_energy_meV": 22, "huang_rhys_factor": 43.3, "classical_barrier_to_nonradiative_capture_eV": 0.73, "emission_peak_if_radiative_eV": 1.66, "emission_width_at_300_K_eV": 0.54}}, "ground_state": {"method": "r²SCAN", "program": "our DFT code", "energy_above_hull_meV_per_atom": 0, "magnetic_order": "none"}, "notes_on_the_results": {"notes": ["Aligned by the mean electrostatic potential, HSE06's valence-band top lies 0.46 eV below r²SCAN's, and its conduction-band bottom 0.20 eV above r²SCAN's, whose gap is 2.72 eV with the supercell's settings. Unless it is said below, a deep level stays put while those edges move, so its depth changes by that edge's shift.", "The level (0/−2) takes more than one electron at once (negative U), and there the charge −1 lies 0.48 eV higher.", "At a charge of −2, it has 6 Zn at 2.31 to 2.80 Å. At a charge of 0, it has 1 S at 2.03 Å and 2 Zn at 2.26 to 2.32 Å, and one S atom has moved 1.1 Å away from it. At a charge of +1, with one unpaired electron and 66% of the atoms' spin on two S, it has 1 S at 1.98 Å and 1 Zn at 2.32 Å, and one S atom has moved 1.1 Å away from it.", "At a charge of +2 it or the atoms near it can rearrange, but the best such structure that was found seems to miss being stable by 0.69 eV (which isn't settled) where it comes nearest: it has 1 S at 1.96 Å and 2 Zn at 2.33 Å, and one S atom has moved 1.0 Å away from it.", "At a charge of −2 the defect can capture a hole from the valence-band top, which frees 2.60 eV. The atoms then move, by 10.3 amu^½ Å in mass-weighted distance, and give 0.94 eV to phonons, so the emission peaks at 1.66 eV. Of that relaxation, 0.05 eV is the correction for the cell's size, mostly for the ions' polarisation beyond it. The motion and its forces are only those within the cell. By the forces that set off that motion, the phonons' mean energy is 22 meV, and so the Huang–Rhys factor is 43. That makes the band 0.34 eV wide at half its height in the cold, and 0.54 eV at 300 K. The two states' parabolas cross 0.73 eV up, which is the classical barrier to capture without light. Any error in HSE06's gap passes into these energies. This capture is at the level (−1/−2), 2.60 eV above the valence-band top and 0.78 eV below the conduction-band bottom. That isn't among the levels above, since the state at a charge of −1 seems to miss being stable by 0.48 eV (which isn't settled) where it comes nearest. In that state, with one unpaired electron and 81% of the atoms' spin on two S, it has 3 Zn at 2.21 to 2.49 Å and 1 S at 2.59 Å, and one S atom has moved 1.2 Å away from it. Stiff modes rule the phonons' mean energy, so the Huang–Rhys factor is a lower bound. In our tests in GaN, this method's emission peaks were 0.15 to 0.9 eV too low.", "This method gives each carrier all of its band edge's move from r²SCAN to HSE06, or none of it, though a carrier may really take a part. Carriers that several atoms near the defect share are given none, which may leave the calculated state too low at a charge of +1. Carriers in a wide orbital are given all of it, which raises the calculated state by 0.9 eV at a charge of +2, and may be too much. So the energy at a charge of +2 turns on that, and isn't settled.", "These numbers aren't settled, and are only for information. With the Fermi level at the valence-band top, the formation energy came out at 2.27 eV at a charge of +2.", "Another form of this crystal is 1 meV per atom lower, so this one may be unstable to a distortion that this supercell can't hold."]}, "run_times": {"this_property": ["Our DFT code, r²SCAN single point (16 atoms, 36 k-points): 8 s on 4 vCPUs (Intel Xeon 6975P-C).", "Our DFT code, HSE06 single point (16 atoms, 36 k-points): 28 s on 16 vCPUs (AMD EPYC).", "Our DFT code, r²SCAN single point with band energies (16 atoms, 128 k-points, bands at 4 k-points): 19 s on 4 vCPUs (Intel Xeon 6975P-C).", "Our DFT code, r²SCAN DFPT Γ-point phonons, permittivity and Born charges with their ground state (16 atoms, 98 k-points, further k-points of its own for the field's response): 97 s on 16 vCPUs (AMD EPYC).", "pydefect, finite-size charge corrections, 28 runs: 2 to 18 s each on 4 vCPUs, summing to 2.1 min.", "Its runs, timed or not, include those on the perfect crystal, and any on an element, but not those behind its hull of competing phases."]}}